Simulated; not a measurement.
{"material": "amorphous Sc₀.₇Mg₀.₃O₀.₈₂N₀.₃₅ on monolayer WS₂", "family": "amorphous insulators on monolayer channels", "design": {"channel": "WS2", "host": "Sc", "guest": "Mg", "share": 0.3, "nitrogen": 0.3}, "what": "one periodic stack of partly crystallised Sc₀.₇Mg₀.₃O₀.₈₂N₀.₃₅ and monolayer WS₂, with two interfaces", "formula": "Mg18Sc42W12H8N22O52S24", "method": "A stack is periodic, with one perfect trigonal prismatic sheet of 12 formula units between the two faces of a film of the insulator. The film was melted and quenched alone by the learned potential PET-MAD, with every mass set to 25 u, and four hydrogens on each face, which extra anions balance (two H₂O in an oxide). Restraints kept it within 21 Å, the anions apart, and each hydrogen on an anion near its face. That potential, with D3's dispersion, laid the sheet on the film and set the stack's height. Then r²SCAN+rVV10 relaxed its atoms for up to about eight steps at Γ, and r²SCAN at one other k-point lined up the sheet and the film's middle by the potentials at their atoms. The insulator's edges are medians over 6 cells of the glass alone, which PET-MAD quenched and r²SCAN relaxed. They are from PBE0 with 1/ε∞ of exact exchange, in one snapshot of PET-MAD's zero-point and 300 K vibrations. The sheet is cut from the 2H crystal, as r²SCAN+rVV10 relaxes that. Its edges are the free sheet's in HSE06, each moved as spin–orbit coupling moves r²SCAN's. The code is our DFT code, but for the crystal, the spin–orbit shifts and the glass's ε∞, which are VASP's.", "check_against_measurements": {"summary": "This method failed its check, against 20 barriers for holes by photoemission on MoS₂ and WS₂ of one or more layers. A change of insulator was 1.31 eV off (root mean square), where 0.5 was allowed and predicting no change gives 1.28. The values were 1.0 eV off, and the worst, one each of TiO₂ and ZnO, 2.5 eV. Three changes of channel on silica were 0.95 eV off, against 0.57. Six conduction edges by internal photoemission were from 0.4 eV too low to 1.4 eV too high. These figures are from before hydrogen was tethered to the anions in the melt. The channel's gap, which the barrier for electrons subtracts, is unchecked, as are the density, the permittivity and the bonds.", "properties": {}}, "caveats": ["The barriers rest on the dipoles of the film's faces, which the potential and the assumed amount of hydrogen set, and the standard errors leave that out. The potential feels no long-range field, and nothing keeps a film unpolarised. So a stack's barriers are for the film's middle, between faces whose own can differ by 2 eV. An insulator that is grown on a sheet may meet it quite differently, and its screening of the sheet's gap isn't included.", "A stack has a gap if r²SCAN gives it over 0.3 eV at its one k-point. The others are averaged in, and the mean is unsound if they are the majority.", "By our own rule, a cell is partly crystallised if its cations' strongest Bragg peak is over half a perfect crystal's. Glassy ones have 0.15 to 0.4 of it, and some lie between.", "The hybrid's gaps of these glasses can miss those of real films by about 2 eV either way. Silica's is 9.9 eV against a measured 8.9 (Afanas'ev and Stesmans, 2000).", "The quick quench leaves defects in some films, such as molecules of water, or silicon with under four anions."], "this_stack": {"electron_barrier_ev": 2.755, "hole_barrier_ev": -0.655, "r2scan_gap_at_one_k_point_ev": 0.699}, "mean_of_all_stacks": {"electron_barrier_ev": 2.375, "hole_barrier_ev": -0.275, "percent_with_a_gap": 100.0}, "partly_crystallised": true, "strongest_bragg_peak_of_the_cations": 0.5, "closest_pair_across_without_hydrogen": {"atoms": "S–Sc", "angstrom": 2.76}, "hydrogens_on_no_anion": 0, "oxygens_with_two_or_more_hydrogens": 0, "quench_ps": 13.8, "structure_from_learned_potential": {"lattice_angstrom": [[10.97, 0.0, 0.0], [-5.485, 9.5, 0.0], [0.0, 0.0, 25.256]], "sites_fractional": [["W", 0.1747, 0.7083, 0.0652], ["S", 0.8422, 0.3735, 0.0035], ["S", 0.8396, 0.375, 0.125], ["W", 0.342, 0.0411, 0.0646], ["S", 0.0091, 0.7077, 0.0021], ["S", 0.0078, 0.711, 0.1252], ["W", 0.1754, 0.2081, 0.0653], ["S", 0.8412, 0.8758, 0.002], ["S", 0.8407, 0.8728, 0.1256], ["W", 0.3409, 0.541, 0.0654], ["S", 0.0071, 0.207, 0.0047], ["S", 0.0082, 0.2056, 0.128], ["W", 0.5083, 0.8754, 0.0649], ["S", 0.1736, 0.5406, 0.0043], ["S", 0.175, 0.5425, 0.1279], ["W", 0.5086, 0.3752, 0.0647], ["S", 0.1763, 0.0431, 0.0023], ["S", 0.1757, 0.0408, 0.1255], ["W", 0.6749, 0.708, 0.0637], ["S", 0.3415, 0.3749, 0.0032], ["S", 0.3428, 0.3758, 0.1269], ["W", 0.8403, 0.0404, 0.0654], ["S", 0.5064, 0.7075, 0.0028], ["S", 0.5095, 0.7088, 0.1255], ["W", 0.673, 0.2057, 0.065], ["S", 0.341, 0.8736, 0.003], ["S", 0.3413, 0.8749, 0.1271], ["W", 0.8416, 0.543, 0.0639], ["S", 0.5085, 0.2082, 0.0028], ["S", 0.507, 0.2085, 0.1271], ["W", 0.0084, 0.8756, 0.0633], ["S", 0.6746, 0.5405, 0.0021], ["S", 0.6759, 0.5433, 0.1257], ["W", 0.009, 0.3739, 0.0664], ["S", 0.6748, 0.0411, 0.0029], ["S", 0.6744, 0.0411, 0.1274], ["O", 0.3, 0.2016, 0.8202], ["O", 0.5569, 0.0968, 0.6905], ["Sc", 0.1943, 0.652, 0.5913], ["N", 0.7976, 0.7329, 0.3082], ["O", 0.8693, 0.2985, 0.6162], ["Mg", 0.5496, 0.0045, 0.2898], ["N", 0.3802, 0.9158, 0.5422], ["O", 0.1903, 0.6598, 0.4039], ["Sc", 0.9166, 0.6431, 0.7518], ["O", 0.4866, 0.6431, 0.2477], ["Sc", 0.2649, 0.8382, 0.346], ["Mg", 0.898, 0.6943, 0.6153], ["Mg", 0.1859, 0.0915, 0.3136], ["Sc", 0.1982, 0.9365, 0.5546], ["Sc", 0.8295, 0.8807, 0.728], ["Sc", 0.5282, 0.693, 0.7661], ["O", 0.3226, 0.9828, 0.752], ["Mg", 0.0833, 0.5047, 0.2649], ["N", 0.2893, 0.2517, 0.2581], ["Sc", 0.2917, 0.3689, 0.8313], ["O", 0.9956, 0.1024, 0.3317], ["O", 0.8228, 0.4534, 0.3174], ["Sc", 0.1629, 0.9798, 0.427], ["O", 0.6277, 0.1057, 0.3619], ["N", 0.6455, 0.8952, 0.7316], ["O", 0.536, 0.4806, 0.6189], ["Sc", 0.6754, 0.5171, 0.3116], ["Mg", 0.6465, 0.6517, 0.5694], ["Sc", 0.7958, 0.3913, 0.2282], ["O", 0.023, 0.5361, 0.7493], ["Sc", 0.4753, 0.2382, 0.2598], ["Sc", 0.7984, 0.4144, 0.5684], ["Sc", 0.6186, 0.7703, 0.3077], ["O", 0.2566, 0.3131, 0.6324], ["N", 0.3507, 0.955, 0.4221], ["O", 0.6206, 0.2535, 0.8065], ["O", 0.8203, 0.5386, 0.6845], ["O", 0.6377, 0.1955, 0.258], ["N", 0.9774, 0.1282, 0.574], ["Sc", 0.6169, 0.4632, 0.8016], ["Mg", 0.0847, 0.3486, 0.5904], ["O", 0.4704, 0.6683, 0.5711], ["Sc", 0.9132, 0.1006, 0.2574], ["Mg", 0.051, 0.3901, 0.4726], ["O", 0.496, 0.5599, 0.3435], ["O", 0.8637, 0.2664, 0.7255], ["Sc", 0.9035, 0.6855, 0.4806], ["O", 0.582, 0.5695, 0.4504], ["N", 0.0215, 0.9516, 0.2384], ["Sc", 0.2753, 0.7695, 0.4722], ["Mg", 0.2097, 0.5451, 0.7333], ["O", 0.2, 0.1206, 0.7094], ["O", 0.205, 0.4659, 0.3191], ["Sc", 0.7378, 0.0934, 0.679], ["O", 0.0175, 0.1873, 0.4589], ["Sc", 0.4362, 0.888, 0.7235], ["O", 0.0321, 0.8417, 0.7325], ["Sc", 0.4886, 0.0451, 0.6097], ["N", 0.6613, 0.0029, 0.6034], ["O", 0.7172, 0.6627, 0.7574], ["Sc", 0.7975, 0.2579, 0.3225], ["O", 0.4853, 0.5288, 0.8255], ["O", 0.634, 0.4344, 0.24], ["O", 0.31, 0.0836, 0.6171], ["N", 0.1742, 0.5141, 0.6519], ["Mg", 0.4866, 0.1759, 0.7446], ["Sc", 0.4217, 0.2902, 0.586], ["Sc", 0.4503, 0.4049, 0.4023], ["N", 0.187, 0.5159, 0.5324], ["Sc", 0.113, 0.2953, 0.3702], ["N", 0.749, 0.8533, 0.5301], ["Mg", 0.6915, 0.7745, 0.4516], ["O", 0.1725, 0.0553, 0.5038], ["O", 0.9682, 0.0161, 0.7863], ["Sc", 0.8009, 0.1568, 0.5475], ["O", 0.9179, 0.0568, 0.681], ["Mg", 0.8337, 0.1125, 0.4225], ["Mg", 0.5936, 0.4314, 0.4968], ["N", 0.4578, 0.7515, 0.4602], ["O", 0.5205, 0.3663, 0.7325], ["O", 0.7586, 0.7475, 0.6463], ["O", 0.8727, 0.5454, 0.4263], ["O", 0.7202, 0.9007, 0.3875], ["N", 0.927, 0.2929, 0.2577], ["N", 0.1532, 0.3589, 0.8959], ["O", 0.9404, 0.2696, 0.8257], ["O", 0.8172, 0.5231, 0.8152], ["N", 0.5825, 0.2367, 0.5637], ["Sc", 0.5469, 0.9238, 0.4095], ["O", 0.1099, 0.6736, 0.3074], ["O", 0.0511, 0.8953, 0.6166], ["Sc", 0.3696, 0.5287, 0.6291], ["Sc", 0.5077, 0.1129, 0.4927], ["Mg", 0.9603, 0.0072, 0.503], ["O", 0.1015, 0.7639, 0.5079], ["N", 0.2587, 0.1825, 0.394], ["Sc", 0.4632, 0.1523, 0.3784], ["O", 0.5111, 0.3262, 0.3334], ["Mg", 0.7705, 0.3389, 0.4406], ["Sc", 0.8074, 0.9312, 0.6038], ["O", 0.0967, 0.8939, 0.3461], ["Sc", 0.9034, 0.8931, 0.3627], ["Mg", 0.3231, 0.3305, 0.712], ["N", 0.7717, 0.5768, 0.544], ["N", 0.388, 0.3678, 0.5201], ["Sc", 0.9966, 0.5404, 0.3727], ["Mg", 0.2207, 0.2413, 0.4736], ["Sc", 0.9619, 0.4541, 0.6706], ["O", 0.9575, 0.5833, 0.226], ["Sc", 0.5576, 0.8652, 0.5321], ["N", 0.5613, 0.2835, 0.4407], ["Sc", 0.9825, 0.7446, 0.2739], ["O", 0.4448, 0.812, 0.3367], ["O", 0.3733, 0.0298, 0.3034], ["O", 0.2694, 0.4348, 0.4256], ["Mg", 0.3608, 0.4579, 0.2813], ["Sc", 0.3761, 0.5455, 0.4986], ["Mg", 0.3377, 0.609, 0.3768], ["O", 0.1956, 0.3628, 0.7621], ["N", 0.9319, 0.8638, 0.4403], ["O", 0.4463, 0.5574, 0.704], ["O", 0.8715, 0.3497, 0.5084], ["Sc", 0.6388, 0.55, 0.6848], ["N", 0.9346, 0.3271, 0.3916], ["Sc", 0.1603, 0.0297, 0.7801], ["Sc", 0.1001, 0.1105, 0.6332], ["Sc", 0.2044, 0.9357, 0.6797], ["O", 0.7112, 0.967, 0.2737], ["O", 0.3132, 0.8412, 0.6565], ["N", 0.6655, 0.0615, 0.4772], ["O", 0.3592, 0.712, 0.7664], ["Sc", 0.9887, 0.1975, 0.7624], ["Sc", 0.8546, 0.3628, 0.7929], ["O", 0.9944, 0.5875, 0.6065], ["H", 0.9436, 0.8973, 0.211], ["H", 0.1077, 0.0024, 0.2144], ["H", 0.235, 0.2352, 0.2236], ["H", 0.5032, 0.6667, 0.2106], ["H", 0.1761, 0.4458, 0.9179], ["H", 0.0593, 0.3271, 0.875], ["H", 0.1316, 0.2813, 0.9227], ["H", 0.5901, 0.1982, 0.8381]]}, "structure_after_r2scan": {"lattice_angstrom": [[10.97, 0.0, 0.0], [-5.485, 9.5, 0.0], [0.0, 0.0, 25.256]], "sites_fractional": [["W", 0.1618, 0.7629, 0.0626], ["S", 0.8301, 0.4294, 0.0004], ["S", 0.8274, 0.4279, 0.1233], ["W", 0.3297, 0.0962, 0.0617], ["S", 0.9963, 0.7626, 0.9996], ["S", 0.9955, 0.7636, 0.1243], ["W", 0.1631, 0.2634, 0.0621], ["S", 0.8287, 0.9293, 0.9998], ["S", 0.8294, 0.9295, 0.124], ["W", 0.3293, 0.5963, 0.0629], ["S", 0.995, 0.2625, 0.0006], ["S", 0.9961, 0.2613, 0.1247], ["W", 0.4961, 0.9297, 0.0622], ["S", 0.1626, 0.5961, 0.0009], ["S", 0.1624, 0.5965, 0.1253], ["W", 0.4974, 0.4299, 0.0628], ["S", 0.1634, 0.0973, 0.9994], ["S", 0.1637, 0.0967, 0.1233], ["W", 0.6626, 0.7624, 0.062], ["S", 0.3316, 0.4309, 0.0009], ["S", 0.3298, 0.4293, 0.1251], ["W", 0.8287, 0.096, 0.0621], ["S", 0.4953, 0.7623, 0.0003], ["S", 0.4969, 0.7638, 0.1243], ["W", 0.6615, 0.2609, 0.0617], ["S", 0.3288, 0.9286, 0.0001], ["S", 0.3292, 0.9301, 0.1246], ["W", 0.8297, 0.5974, 0.0622], ["S", 0.4962, 0.2635, 0.9998], ["S", 0.4954, 0.2615, 0.1245], ["W", 0.9965, 0.9297, 0.0614], ["S", 0.6629, 0.5959, 0.0], ["S", 0.6639, 0.5972, 0.125], ["W", 0.9966, 0.4289, 0.0629], ["S", 0.6621, 0.0952, 0.9996], ["S", 0.6626, 0.0958, 0.1246], ["O", 0.2972, 0.1747, 0.8221], ["O", 0.5638, 0.0746, 0.6955], ["Sc", 0.251, 0.6706, 0.5955], ["N", 0.8017, 0.7292, 0.3088], ["O", 0.8879, 0.3153, 0.6096], ["Mg", 0.5517, 0.9983, 0.2927], ["N", 0.3681, 0.8779, 0.5475], ["O", 0.1909, 0.6436, 0.4016], ["Sc", 0.9183, 0.6164, 0.7504], ["O", 0.4866, 0.6334, 0.2486], ["Sc", 0.2647, 0.8211, 0.3465], ["Mg", 0.9035, 0.6832, 0.6157], ["Mg", 0.1974, 0.081, 0.3178], ["Sc", 0.1763, 0.8963, 0.5577], ["Sc", 0.8336, 0.8525, 0.7286], ["Sc", 0.5338, 0.6628, 0.768], ["O", 0.3163, 0.953, 0.7512], ["Mg", 0.1058, 0.483, 0.273], ["N", 0.2952, 0.2387, 0.2587], ["Sc", 0.2953, 0.346, 0.8327], ["O", 0.0029, 0.0939, 0.3324], ["O", 0.8277, 0.4448, 0.3146], ["Sc", 0.1587, 0.9515, 0.4338], ["O", 0.6315, 0.1006, 0.3638], ["N", 0.6501, 0.8691, 0.7352], ["O", 0.5403, 0.452, 0.6181], ["Sc", 0.6813, 0.5139, 0.316], ["Mg", 0.6463, 0.6332, 0.5718], ["Sc", 0.8032, 0.4003, 0.2322], ["O", 0.0326, 0.5172, 0.7486], ["Sc", 0.4818, 0.2301, 0.2646], ["Sc", 0.7696, 0.3779, 0.569], ["Sc", 0.6243, 0.7662, 0.31], ["O", 0.2681, 0.2868, 0.6375], ["N", 0.3541, 0.9377, 0.4237], ["O", 0.6245, 0.2228, 0.8056], ["O", 0.8359, 0.5224, 0.6779], ["O", 0.6419, 0.1885, 0.257], ["N", 0.9807, 0.1268, 0.5746], ["Sc", 0.622, 0.4335, 0.8021], ["Mg", 0.085, 0.3508, 0.5841], ["O", 0.4605, 0.6502, 0.5751], ["Sc", 0.9202, 0.0915, 0.2604], ["Mg", 0.0412, 0.3823, 0.4717], ["O", 0.5089, 0.5549, 0.3456], ["O", 0.8826, 0.2495, 0.7203], ["Sc", 0.8893, 0.6688, 0.4789], ["O", 0.5942, 0.5561, 0.4535], ["N", 0.0173, 0.9484, 0.2359], ["Sc", 0.2658, 0.7378, 0.4742], ["Mg", 0.2216, 0.5254, 0.7334], ["O", 0.1857, 0.1067, 0.7148], ["O", 0.2193, 0.4466, 0.3233], ["Sc", 0.7365, 0.0601, 0.6837], ["O", 0.0217, 0.1797, 0.4583], ["Sc", 0.4475, 0.8679, 0.7316], ["O", 0.0294, 0.8145, 0.7293], ["Sc", 0.4864, 0.0161, 0.6145], ["N", 0.6683, 0.9914, 0.6055], ["O", 0.7223, 0.6321, 0.7571], ["Sc", 0.8005, 0.2461, 0.3216], ["O", 0.4911, 0.4996, 0.8266], ["O", 0.6328, 0.4294, 0.2435], ["O", 0.2902, 0.0371, 0.6235], ["N", 0.1828, 0.4961, 0.6496], ["Mg", 0.4833, 0.1479, 0.7459], ["Sc", 0.4055, 0.2558, 0.5876], ["Sc", 0.4558, 0.3934, 0.4046], ["N", 0.1861, 0.5276, 0.5261], ["Sc", 0.1199, 0.277, 0.3763], ["N", 0.7449, 0.8315, 0.5316], ["Mg", 0.6859, 0.7618, 0.4516], ["O", 0.185, 0.0446, 0.5089], ["O", 0.9675, 0.9853, 0.787], ["Sc", 0.8037, 0.1421, 0.5495], ["O", 0.9152, 0.0293, 0.6826], ["Mg", 0.8309, 0.1024, 0.424], ["Mg", 0.5845, 0.4126, 0.5012], ["N", 0.4616, 0.7339, 0.4595], ["O", 0.5267, 0.3401, 0.7332], ["O", 0.754, 0.7231, 0.6481], ["O", 0.8626, 0.5324, 0.4229], ["O", 0.7211, 0.8909, 0.3868], ["N", 0.9364, 0.2903, 0.2556], ["N", 0.1651, 0.3977, 0.8863], ["O", 0.9496, 0.2429, 0.8217], ["O", 0.8225, 0.4916, 0.813], ["N", 0.565, 0.2057, 0.5673], ["Sc", 0.5444, 0.9107, 0.4109], ["O", 0.1112, 0.6554, 0.3034], ["O", 0.0106, 0.8926, 0.6021], ["Sc", 0.3749, 0.4986, 0.631], ["Sc", 0.4988, 0.0876, 0.4952], ["Mg", 0.9657, 0.9978, 0.5061], ["O", 0.099, 0.768, 0.4928], ["N", 0.2607, 0.1663, 0.3968], ["Sc", 0.4574, 0.1369, 0.3823], ["O", 0.5189, 0.3183, 0.3377], ["Mg", 0.7624, 0.3258, 0.4391], ["Sc", 0.8178, 0.9124, 0.6036], ["O", 0.0979, 0.8777, 0.3473], ["Sc", 0.9081, 0.8872, 0.3651], ["Mg", 0.3301, 0.3081, 0.7147], ["N", 0.7798, 0.5598, 0.5478], ["N", 0.3821, 0.3575, 0.5258], ["Sc", 0.9943, 0.5298, 0.3719], ["Mg", 0.2255, 0.2255, 0.4754], ["Sc", 0.9776, 0.4426, 0.6708], ["O", 0.9377, 0.6, 0.219], ["Sc", 0.5612, 0.8496, 0.5328], ["N", 0.5537, 0.2643, 0.446], ["Sc", 0.9856, 0.7431, 0.2748], ["O", 0.4483, 0.8031, 0.3366], ["O", 0.375, 0.022, 0.306], ["O", 0.2804, 0.4223, 0.4275], ["Mg", 0.3753, 0.4463, 0.2837], ["Sc", 0.3717, 0.5326, 0.5], ["Mg", 0.3453, 0.5971, 0.3792], ["O", 0.2068, 0.3471, 0.7637], ["N", 0.9304, 0.8567, 0.4422], ["O", 0.4531, 0.532, 0.7051], ["O", 0.8565, 0.3297, 0.5068], ["Sc", 0.6441, 0.523, 0.6837], ["N", 0.9345, 0.3182, 0.3909], ["Sc", 0.1603, 0.002, 0.7792], ["Sc", 0.0981, 0.0918, 0.6353], ["Sc", 0.1987, 0.8742, 0.6776], ["O", 0.7179, 0.9666, 0.2757], ["O", 0.3494, 0.8203, 0.6624], ["N", 0.6608, 0.0406, 0.4798], ["O", 0.3667, 0.6849, 0.7716], ["Sc", 0.0046, 0.1711, 0.758], ["Sc", 0.8614, 0.3325, 0.7888], ["O", 0.0941, 0.7067, 0.6206], ["H", 0.9362, 0.8822, 0.2116], ["H", 0.1018, 0.9971, 0.2112], ["H", 0.2287, 0.2219, 0.2278], ["H", 0.5147, 0.6509, 0.2121], ["H", 0.1884, 0.4994, 0.8832], ["H", 0.0677, 0.3347, 0.8672], ["H", 0.1526, 0.3739, 0.9253], ["H", 0.6028, 0.169, 0.8378]]}, "definitions": "The barrier for holes is the channel's valence edge less the insulator's, and that for electrons is the insulator's conduction edge less the channel's. By our own rule, the glass's valence edge passes over one filled level for every 20 anions, which in oxides usually puts it 0.2 to 0.7 eV under the highest, and with nitrogen can put it further. Its conduction edge passes over up to as many empty levels that are spread over fewer than ten atoms.", "run_times": ["r²SCAN and HSE06 on the channel in our DFT code, 2 runs (3 to 12 atoms): 22 to 28 s each on 16 vCPUs (AMD EPYC, Intel Xeon).", "melt, quench and vibrations of the glass with PET-MAD, 6 runs (115 atoms): 1,819 to 2,523 s each on 4 vCPUs (AMD EPYC).", "r²SCAN relaxation of the glass in our DFT code, 6 runs (115 atoms): 99 to 1,086 s each on 16 vCPUs (AMD EPYC, Intel Xeon).", "levels of the glass in our DFT code, once with HSE06 and twice with dielectric-dependent PBE0, 6 runs (115 atoms): 257 to 547 s each on 16 vCPUs (AMD EPYC).", "melt and quench of the film with PET-MAD, 16 runs (142 atoms): 1,561 to 2,789 s each on 4 vCPUs (AMD EPYC).", "relaxation of the sheet on the film with PET-MAD and D3, 16 runs (178 atoms): 333 to 704 s each on 4 vCPUs (AMD EPYC).", "r²SCAN+rVV10 relaxation of the stack in our DFT code, 16 runs (178 atoms): 73 to 138 s each on 16 vCPUs (AMD EPYC, Intel Xeon)."]}